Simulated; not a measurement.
{"formula": "YCu4Ge2", "space_group": "Cmmm", "property": "relaxed structure and formation energy", "method": {"name": "r²SCAN", "program": "dft", "known_error": "On alloys and other crystals with few anions or none in our tests, it missed measured formation enthalpies by 0.05 eV per atom and volumes by 1.5% on average. Its competing phases and elements may have used any of our builds. Put on one zero, their energies agreed within 0.13 meV per atom in nine of ten, but about one magnetic run in fifty ended in another state."}, "notes": ["A learned potential took the relaxation's first steps, and DFT finished it. No distortion of lower symmetry was looked for, except any that an order of spins or orbitals brings, so the crystal may be unstable against one.", "The hull is built from a list of measured and predicted phases of these elements, in the same method. Most of those were relaxed by a learned potential and then loosely by DFT, which in a few left the potential's cell as it was.", "In our tests the cohesive energies of 22 transition metals missed by 0.4 eV per atom on average, and a compound carries its elements' errors in proportion.", "The states at the Fermi level are averaged over about 0.1 eV.", "A label such as Cu1 counts that element's sites, in the structure's order.", "The formation energy is relative to hcp Y (ferromagnetic in r²SCAN, unlike the real metal; the moments lower that metal by about 40 meV per Y atom), fcc Cu and diamond Ge."], "values": {"formation_energy_eV_per_atom": -0.337, "energy_above_hull_meV_per_atom": 57, "cohesive_energy_eV_per_atom": 4.26, "band_gap_eV": 0.0, "states_at_fermi_level_per_eV_per_atom": 0.27, "unenhanced_sommerfeld_coefficient_mJ_per_K2_per_mol_of_atoms": 0.64, "density_g_per_cm3": 7.59, "volume_Å3_per_atom": 15.27, "magnetic_order": "none", "dimensions_of_bonding": 3, "is_polar": false, "nearest_neighbours_Å": {"Cu–Ge": 2.38, "Y–Ge": 3.1}, "neighbours": {"Y": "8 Ge at 3.10 Å and 8 Cu at 3.24 Å", "Cu1": "2 Ge at 2.39 Å, 8 Cu (2 at 2.53, 2 at 2.54 and 4 at 2.84 Å) and 2 Y at 3.24 Å", "Cu2": "2 Ge at 2.38 Å, 8 Cu (4 at 2.54 and 4 at 2.84 Å) and 2 Y at 3.24 Å [1 more Ge at 2.85 Å]", "Ge": "4 Cu (2 at 2.38 and 2 at 2.39 Å), 1 Ge at 2.50 Å and 4 Y at 3.10 Å [1 more Cu at 2.85 Å]"}, "lowest_mixture_of_other_formulas": [{"formula": "YCu2Ge2", "space_group": "I4/mmm", "share_of_atoms": 0.714, "formation_energy_eV_per_atom": -0.552, "structure_is_from": "the Materials Project"}, {"formula": "Cu", "share_of_atoms": 0.286}], "energy_above_that_mixture_meV_per_atom": 57}, "structure": {"cell": {"a": 4.009, "b": 13.29, "c": 4.012}, "sites": [["Y", "2a", 0, 0, 0], ["Cu", "4i", 0, 0.3081, 0], ["Cu", "4j", 0, 0.1912, 0.5], ["Ge", "4j", 0, 0.406, 0.5]], "relaxed_in": "r²SCAN", "before_relaxation": {"source": "a guess, made by putting other elements into a known structure and scaling its cell", "space_group": "Cmmm", "cell": {"a": 4.097, "b": 13.223, "c": 4.109}, "sites": [["Y", "2a", 0, 0, 0], ["Cu", "4i", 0, 0.3131, 0], ["Cu", "4j", 0, 0.1877, 0.5], ["Ge", "4j", 0, 0.4071, 0.5]]}}, "notes_on_the_results": {"notes": ["Another structure of this formula, one from Alexandria in space group P4_2/mnm, lies 15 meV per atom below the crystal. That structure has a formation energy of −0.352 eV per atom and 15.1 Å³ per atom, and is listed with 14 atoms in its primitive cell. On its own mesh of k-points, that structure's gap is zero in r²SCAN.", "No lower state came from starting with parallel spins."]}, "run_times": {"relaxation_and_ground_state": ["The learned potential PET-MAD, first guess at the structure, which DFT may not use (7 atoms): 10 s on 4 vCPUs (AMD EPYC).", "r²SCAN single point, 5 runs (7 atoms): from 9 s (288 k-points, light settings) to 22 s (768 k-points) on 4 vCPUs (Intel Xeon), summing to 72 s.", "r²SCAN relaxation (7 atoms, 324 k-points, 4 steps): 17 s on 4 vCPUs (Intel Xeon).", "r²SCAN relaxation (7 atoms, 768 k-points, 5 steps): 9 s on 16 vCPUs (AMD EPYC).", "r²SCAN single point with band energies (7 atoms, 400 k-points, bands at 351 k-points): 8 s on 16 vCPUs (AMD EPYC).", "Together these used 11 vCPU-minutes."]}}